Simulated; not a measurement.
{"formula": "BaThSb2", "space_group": "R-3m", "property": "electric field gradients and quadrupole couplings", "method": {"name": "r²SCAN+rVV10", "program": "dft", "known_error": "In our tests on 74 crystals, 83 quadrupole couplings of various elements lay typically 10% from the measured ones, and within 25% four times in five, though small ones can be far off."}, "notes": ["The gradients are for atoms at rest. Vzz is the tensor's principal value of largest size. A coupling is the size of eQVzz/h, for the isotope's tabulated quadrupole moment Q (Stone, IAEA, INDC(NDS)-0833, 2021).", "Spin–orbit coupling is left out, which can move the gradients at and beside Th and Sb. In our tests it moved some heavy elements' by next to nothing, and Bi's in Bi₂Se₃ by over half.", "We haven't compared a gradient at Th with measurement, so the known error doesn't cover it.", "The remaining notes are on the crystal's structure and ground state.", "With spin–orbit coupling a gap in r²SCAN+rVV10 is usually too narrow, so it needn't be nearer the real one than the gap without."], "caution": "The crystal's structure or ground state is in some doubt; see the notes after the results.", "structure": {"cell": {"a": 4.667, "c": 23.845}, "sites": [["Ba", "3a", 0, 0, 0], ["Th", "3b", 0, 0, 0.5], ["Sb", "6c", 0, 0, 0.2393]], "relaxed_in": "r²SCAN+rVV10", "starting_structure": "a calculated one from the Alexandria database"}, "values": {"sites": {"Ba": {"Vzz_1e21_V_per_m2": -2.95, "asymmetry": 0.0, "isotope": "137Ba", "quadrupole_coupling_size_MHz": 16.9, "highest_NQR_line_MHz": 8.43}, "Th": {"Vzz_1e21_V_per_m2": 1.96, "asymmetry": 0.0, "isotope": "229Th", "quadrupole_coupling_size_MHz": 148, "highest_NQR_line_MHz": 44.3}, "Sb": {"Vzz_1e21_V_per_m2": 0.76, "asymmetry": 0.0, "Vzz_axis": "along c", "isotope": "121Sb", "quadrupole_coupling_size_MHz": 9.95, "highest_NQR_line_MHz": 2.98}}}, "ground_state": {"method": "r²SCAN+rVV10", "program": "dft", "energy_above_hull_meV_per_atom": 0, "magnetic_order": "none"}, "notes_on_the_results": {"notes": ["By Löwdin's projections, Sb's p orbital along the axis of Vzz holds 1.30 electrons, and the two across it 1.30 each on average. These counts move charge from anions to cations, so they compare only between sites with like neighbours, and to about 0.03 electron. In our tests an imbalance of under 0.2 electron followed the gradient poorly.", "The remaining notes are on the crystal's structure and ground state.", "In r²SCAN+rVV10, a gap as narrow as this crystal's is often half the real one, or less."]}, "run_times": {"this_property": ["r²SCAN+rVV10 single point with electric field gradients (4 atoms, 256 k-points): 23 s on 4 vCPUs (Intel Xeon).", "r²SCAN+rVV10 single point (4 atoms, 256 k-points): 10 s on 4 vCPUs (AMD EPYC).", "Together these used 2.2 vCPU-minutes."]}}